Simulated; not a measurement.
{"formula": "Rb2PuBr2Cl4", "space_group": "C2/m", "property": "electric field gradients and quadrupole couplings", "method": {"name": "r²SCAN+U (U = 1 eV on Pu)", "program": "dft", "known_error": "In our tests on 74 crystals, none a known magnet or with a U, 83 quadrupole couplings lay typically 10% from the measured ones, but small ones can be far off, and in four salts with nearly degenerate d orbitals Fe's Mössbauer splittings were mostly 1.6 to 3 times too large."}, "notes": ["The gradients are for atoms at rest. Vzz is the tensor's principal value of largest size. A coupling is the size of eQVzz/h, for the isotope's tabulated quadrupole moment Q (Stone, IAEA, INDC(NDS)-0833, 2021).", "Spin–orbit coupling is left out, which can move the gradients at and beside Pu. In our tests it moved some heavy elements' by next to nothing, and Bi's in Bi₂Se₃ by over half.", "The gradients are those of the magnetic state, whose order, uneven filling of the orbitals or slight distortion can give a site a gradient or an asymmetry that the structure's symmetry forbids. Where it makes a site's atoms differ, the largest is given. An NQR line leaves out the hyperfine field of that order, which would split it.", "The remaining notes are on the crystal's structure and ground state.", "r²SCAN+U can choose the wrong magnetic order, or give one to a crystal that really has none."], "caution": "The crystal's structure or ground state is in some doubt; see the notes after the results.", "values": {"sites": {"Rb": {"Vzz_1e21_V_per_m2": 0.54, "asymmetry": 0.04, "isotope": "87Rb", "quadrupole_coupling_size_MHz": 1.73, "highest_NQR_line_MHz": 0.867}, "Pu": {"Vzz_1e21_V_per_m2": null}, "Br": {"Vzz_1e21_V_per_m2": 9.84, "asymmetry": 0.01, "isotope": "79Br", "quadrupole_coupling_size_MHz": 73.5, "highest_NQR_line_MHz": 36.7}, "Cl": {"Vzz_1e21_V_per_m2": 4.02, "asymmetry": 0.07, "Vzz_axis": "towards a neighbouring Pu", "isotope": "35Cl", "quadrupole_coupling_size_MHz": 7.94, "highest_NQR_line_MHz": 3.97}}}, "structure": {"cell": {"a": 13.021, "b": 7.37, "c": 7.613, "beta": 123.32}, "sites": [["Rb", "4i", 0.2394, 0, 0.7126], ["Pu", "2a", 0, 0, 0], ["Br", "4i", 0.2522, 0, 0.1886], ["Cl", "8j", 0.0339, 0.2431, 0.2746]], "relaxed_in": "r²SCAN+U (U = 1 eV on Pu)", "starting_structure": "a calculated one from the Alexandria database"}, "ground_state": {"method": "r²SCAN+U", "program": "dft", "energy_above_hull_meV_per_atom": 4, "magnetic_order": "ferromagnetic", "kind_of_order_is_decided_in_this_method": false}, "notes_on_the_results": {"notes": ["In 10²¹ V/m², Vzz comes out as −29.9 (asymmetry 0.47) at Pu. That isn't given as a value, since the f shell may be partly filled, and this calculation can't be relied on for which of its orbitals are filled.", "Among the atoms of Cl, Vzz lies along 2 different directions.", "By Löwdin's projections, Cl's p orbital along the axis of Vzz holds 1.75 electrons, and the two across it 1.85 each on average. These counts move charge from anions to cations, so they compare only between sites with like neighbours, and to about 0.03 electron. In our tests an imbalance of under 0.2 electron followed the gradient poorly.", "The remaining notes are on the crystal's structure and ground state.", "The crystal's relaxation moved far from the starting structure.", "The crystal's relaxation began in space group I4/mmm with 9 atoms in the primitive cell, and didn't keep that symmetry.", "The ground state's moments on plutonium are the spins alone, without the orbital moments that spin–orbit coupling brings. The real moments on plutonium, and their order, may be quite different, or they may vanish.", "The magnetic order is undecided, since the lowest states are too close to rank with confidence. The spins lie 7.4 Å or more apart and hardly couple, so they would be paramagnetic at all but the lowest temperatures.", "The electrons with a U may settle in several states, and this is the lowest that a search found in this cell. An order of f orbitals can distort a crystal far more here than it really does."]}, "run_times": {"this_property": ["r²SCAN+U single point with electric field gradients (9 atoms, 128 k-points, spin-polarised): 23 s on 16 vCPUs (Intel Xeon).", "r²SCAN+U single point (9 atoms, 128 k-points, spin-polarised): 42 s on 16 vCPUs (Intel Xeon).", "Together these used 17 vCPU-minutes."]}}